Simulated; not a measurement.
{"formula": "MnNi6Ge", "space_group": "P4/mmm", "property": "magnetic ground state among collinear orders", "method": {"name": "r²SCAN", "program": "dft", "known_error": "On metals of V to Ni other than oxides and halides in our tests, it told rightly whether a magnet has a net moment or is an antiferromagnet in 82 of 96, made strong magnets' net moments 14% too large on average, and gave moments to 13 of 22 that have no magnetic order. Its competing phases and elements may have used one too. Put on one zero, their energies agreed within 0.13 meV per atom in nine of ten, but about one magnetic run in fifty ended in another state."}, "notes": ["The moments are spins alone, and a site's is that within a sphere whose radius is about 0.4 of its atom's shortest bond.", "A label such as Ni1 counts that element's sites, in the structure's order.", "Moments that are too large can reverse the polarisation's sign, as they do in iron.", "In our tests r²SCAN made most magnetic metals' net moments too large, a few by over half. A weak moment can be several times too large, and even a large one may not be real."], "caution": "Some of these results are doubtful; see the notes after them.", "values": {"magnetic_order": "ferromagnetic", "kind_of_order_is_decided_in_this_method": true, "net_moment_μB_per_formula_unit": 6.47, "magnetisation_T": 0.85, "site_moments_μB": {"Mn": 3.55, "Ni1": 0.52, "Ni2": 0.55}, "spin_polarisation_at_fermi_level_percent": -32, "list_of_orders": [{"order": "parallel spins", "energy_meV_per_magnetic_atom": 0}, {"order": "spins opposed in none of the Mn–Mn pairs at 3.55 Å and 1/4 at 5.01 Å", "energy_meV_per_magnetic_atom": 15.5}, {"order": "spins opposed in none of the Mn–Mn pairs at 3.55 Å and half at 5.01 Å", "energy_meV_per_magnetic_atom": 35}, {"order": "spins opposed in all of the Mn–Mn pairs at 3.55 Å and none at 5.01 Å", "energy_meV_per_magnetic_atom": 44}]}, "structure": {"cell": {"a": 5.009, "c": 3.548}, "sites": [["Mn", "1a", 0, 0, 0], ["Ni", "2f", 0, 0.5, 0], ["Ni", "4k", 0.2505, 0.2505, 0.5], ["Ge", "1c", 0.5, 0.5, 0]], "relaxed_in": "r²SCAN", "starting_structure": "a calculated one from the Alexandria database"}, "ground_state": {"method": "r²SCAN", "program": "dft", "energy_above_hull_meV_per_atom": 18}, "notes_on_the_results": {"notes": ["By their coarse meshes of k-points, the list's energies can be several meV off.", "The polarisation is averaged over about 0.1 eV, and is negative since it favours the minority spin.", "This is the lowest state found from nine collinear starts. The list's distances and energies, per Mn or Ni atom, are from rougher runs with fewer k-points, on the structure relaxed from parallel spins. With the two compared states relaxed and with the full k-points, the best other state of short period lies 35 meV per Mn or Ni atom higher. An order that turns over less often, as with two layers up and two down, lies closer to parallel spins, at +15.5 meV per Mn or Ni atom in the rougher runs, but isn't counted as the best other state. The list leaves out further states, from +46 up."]}}